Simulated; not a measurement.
{"formula": "LaMgPd2Al", "space_group": "P4/nmm", "property": "plasma frequency and Fermi velocity", "method": {"name": "r²SCAN", "program": "The DFT code and BoltzTraP2 26.3.1", "known_error": "In our tests on 28 metals, its plasma frequencies missed the measured ones by 13% in the median and were mostly too high, most of all in the magnets Fe and FeSn, at 1.7 and 2.6 times the measured."}, "notes": ["BoltzTraP2 interpolated the bands from 252 irreducible k-points. The sums over the Fermi surface are at 300 K, without spin–orbit coupling. The plasma frequency is Drude's, unscreened. All electrons are taken to have one mean free path λ, which isn't calculated. Correlations that make electrons heavier are left out."], "structure": {"origin_choice": 2, "cell": {"a": 4.355, "c": 10.945}, "sites": [["La", "2c", 0.25, 0.25, 0.2656], ["Mg", "2a", 0.75, 0.25, 0], ["Pd", "2b", 0.75, 0.25, 0.5], ["Pd", "2c", 0.25, 0.25, 0.8464], ["Al", "2c", 0.25, 0.25, 0.6132]], "relaxed_in": "r²SCAN", "starting_structure": "a calculated one, made by putting other elements into a structure from the Materials Project or the Crystallography Open Database and relaxing it with the learned potential PET-OMat"}, "values": {"plasma_frequency_eV": 4.35, "rms_fermi_velocity_1e5_m_per_s": 5.1, "resistivity_times_mean_free_path_1e-16_ohm_m2": 14.1, "lowest_plasma_frequency_eV": 4.03, "highest_plasma_frequency_eV": 4.5, "resistivity_times_mean_free_path_along_best_axis_1e-16_ohm_m2": 12.4, "resistivity_times_mean_free_path_along_worst_axis_1e-16_ohm_m2": 19.3}, "ground_state": {"method": "r²SCAN", "program": "dft", "energy_above_hull_meV_per_atom": 18, "magnetic_order": "none"}, "notes_on_the_results": {"notes": ["The plasma frequency is 4.50 eV in the ab plane and 4.03 along c, with a root mean square of 4.35. On their own k-mesh, these sums have 0.58 states per eV and atom at the Fermi level.", "The resistivity times λ is 12.4 × 10⁻¹⁶ Ω m² in the ab plane and 19.3 along c, with a harmonic mean of 14.1."]}, "run_times": {"this_property": ["r²SCAN single point with band energies (10 atoms, 256 k-points, bands at 50 k-points): 23 s on 4 vCPUs (AMD EPYC).", "r²SCAN single point with band energies, 4 runs (10 atoms, 256 k-points): from 9 s (bands at 105 k-points) to 18 s (bands at 320 k-points) on 16 vCPUs (AMD EPYC), summing to 56 s.", "BoltzTraP2, band interpolation and Boltzmann transport, 3 runs (10 atoms, 10 bands): from 5 s (50 irreducible k-points) to 7 s (105 irreducible k-points) on 4 vCPUs (AMD EPYC), summing to 17 s.", "Together these used 18 vCPU-minutes."]}}